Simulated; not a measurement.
{"formula": "Rb4NiF6", "space_group": "R-3c", "property": "effective masses", "method": {"name": "r²SCAN+U without spin–orbit coupling or phonons, as the bare bands' conductivity masses, averaged over each edge's carriers at 300 K", "program": "The DFT code and BoltzTraP2 26.3.1"}, "notes": ["A carrier's mass is the harmonic mean over directions.", "The distance to the next band is the least at one k-point, among the states within 0.1 eV of the edge.", "A density-of-states mass is that of one band with both spins which would hold as many carriers.", "The moments are held in their order, which a real crystal may have lost at 300 K. Another order, even of nearly the same energy, can halve or double a heavy mass.", "Values are capped at 50 mₑ. A heavier mass is only rough, and the interpolation's noise can make it far too light.", "These masses can depend strongly on the U, and with the same U two codes differed by a quarter in one of our tests. Real carriers in such a crystal may hop as small polarons, which are left out.", "The remaining notes are on the crystal's structure and ground state.", "In our tests on five chlorides and bromides, the gap in r²SCAN with a U was up to 1.5 eV too narrow. We have tested no fluoride, whose gap may be several eV too narrow.", "r²SCAN+U can choose the wrong magnetic order, or give one to a crystal that really has none."], "caution": "Some of these results are doubtful; see the notes after them.", "values": {"electron_mass_mₑ": 0.98, "electron_masses_by_direction_mₑ": {"in the ab plane": 0.97, "along c": 0.98}, "electron_density_of_states_mass_mₑ": 0.56, "effective_density_of_conduction_states_at_300_K_per_cm3": 1e+19, "conduction_bottom_at": "Γ", "distance_to_the_next_conduction_band_of_its_spin_eV": 0.08, "distance_to_the_conduction_bottom_of_the_other_spin_eV": 0.04, "hole_mass_mₑ": "over 50", "hole_masses_by_direction_mₑ": {"in the ab plane": "over 50", "along c": 47}, "hole_density_of_states_mass_mₑ": 19, "effective_density_of_valence_states_at_300_K_per_cm3": 2.1e+21, "valence_top_at": "Γ", "distance_to_the_next_valence_band_of_its_spin_eV": 0.0, "distance_to_the_valence_top_of_the_other_spin_eV": 0.07}, "structure": {"cell": {"a": 10.398, "c": 13.215}, "sites": [["Rb", "6a", 0, 0, 0.25], ["Rb", "18e", 0.3649, 0, 0.25], ["Ni", "6b", 0, 0, 0], ["F", "36f", 0.0195, 0.1696, 0.4106]], "relaxed_in": "r²SCAN+U (U = 2.4 eV on Ni)", "starting_structure": "a calculated one from the Alexandria database"}, "ground_state": {"method": "r²SCAN+U", "program": "dft", "energy_above_hull_meV_per_atom": 16, "magnetic_order": "ferromagnetic", "kind_of_order_is_decided_in_this_method": false}, "notes_on_the_results": {"notes": ["Holes, whose edge lies at Γ: 76 mₑ in the ab plane and 46.9 along c, with a harmonic mean of 63. Their density-of-states mass, that of one band with both spins which would hold as many carriers as all their valleys do, is 19.1 mₑ. At the edge's own wavevector, the next band of its spin lies 0.04 eV lower. Among the states within 0.1 eV of the edge, that vertical distance falls to zero. The other spin's edge lies about 0.07 eV lower.", "The interpolation failed our checks on a uniform k-mesh of 128 points, so these masses are from one of 500, with any finer points near the band edges.", "The remaining notes are on the crystal's structure and ground state.", "The magnetic order is undecided, since the lowest states are too close to rank with confidence.", "The gap depends on the order: in r²SCAN+U and on the same k-points, another state, with opposed spins and no net moment, has a gap that is 0.06 eV wider."], "on_the_method": {"known_error": "We have no test on magnets or on bands as narrow as its holes', whose masses depend strongly on the functional and the U, and whose real carriers often hop as small polarons."}}, "run_times": {"this_property": ["r²SCAN+U single point with band energies, 11 runs (22 atoms, 108 k-points, spin-polarised): from 13 s (bands at 58 k-points) to 2.5 min (bands at 320 k-points) on 16 vCPUs, summing to 8.2 min.", "BoltzTraP2, band interpolation and Boltzmann transport, 2 runs (22 atoms, 16 bands): 8 s (116 irreducible k-points) and 42 s (471 irreducible k-points) on 4 vCPUs (AMD EPYC).", "Together these used 2.3 vCPU-hours."]}}